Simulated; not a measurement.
{"formula": "La2Al3Ge2", "space_group": "C2/m", "property": "relaxed structure and formation energy", "method": {"name": "r²SCAN", "program": "dft", "known_error": "On alloys and other crystals with few anions or none in our tests, it missed measured formation enthalpies by 0.05 eV per atom and volumes by 1.5% on average. Its competing phases and elements may have used any of our builds. Put on one zero, their energies agreed within 0.13 meV per atom in nine of ten, but about one magnetic run in fifty ended in another state."}, "notes": ["A learned potential took the relaxation's first steps, and DFT finished it. No distortion of lower symmetry was looked for, except any that an order of spins or orbitals brings, so the crystal may be unstable against one.", "The hull is built from a list of measured and predicted phases of these elements, in the same method. Most of those were relaxed by a learned potential and then loosely by DFT, which in a few left the potential's cell as it was.", "The states at the Fermi level are averaged over about 0.1 eV.", "A label such as Al1 counts that element's sites, in the structure's order.", "The formation energy is relative to double hcp La, fcc Al and diamond Ge.", "Our list of phases has no other structure of this formula, so none was compared."], "values": {"formation_energy_eV_per_atom": -0.543, "energy_above_hull_meV_per_atom": 145, "cohesive_energy_eV_per_atom": 4.31, "band_gap_eV": 0.0, "states_at_fermi_level_per_eV_per_atom": 0.38, "unenhanced_sommerfeld_coefficient_mJ_per_K2_per_mol_of_atoms": 0.89, "density_g_per_cm3": 5.33, "volume_Å3_per_atom": 22.42, "magnetic_order": "none", "dimensions_of_bonding": 3, "is_polar": false, "nearest_neighbours_Å": {"Ge–Ge": 2.62, "Al–Ge": 2.75, "La–Ge": 3.05}, "neighbours": {"La": "5 Ge (1 at 3.05, 2 at 3.17 and 2 at 3.18 Å), 6 Al (2 at 3.16, 1 at 3.37 and 3 at 3.40 Å) and 3 La (1 at 3.95 and 2 at 3.99 Å) [1 more Al at 3.83 Å]", "Al1": "2 Ge at 2.85 Å (180° apart), 4 La at 3.16 Å and 6 Al (2 at 3.22 and 4 at 3.23 Å)", "Al2": "2 Ge at 2.75 Å, 5 Al (2 at 2.81, 1 at 3.22 and 2 at 3.23 Å) and 4 La (1 at 3.37 and 3 at 3.40 Å)", "Ge": "1 Ge at 2.62 Å, 3 Al (2 at 2.75 and 1 at 2.85 Å) and 5 La (1 at 3.05, 2 at 3.17 and 2 at 3.18 Å)"}, "lowest_mixture_of_other_formulas": [{"formula": "LaAlGe", "space_group": "I4_1md", "share_of_atoms": 0.857, "formation_energy_eV_per_atom": -0.803, "structure_is_from": "the Materials Project"}, {"formula": "Al", "share_of_atoms": 0.143}], "energy_above_that_mixture_meV_per_atom": 145}, "structure": {"cell": {"a": 10.795, "b": 4.238, "c": 7.01, "beta": 101.9}, "sites": [["La", "4i", 0.3811, 0, 0.6797], ["Al", "2a", 0, 0, 0], ["Al", "4i", 0.304, 0, 0.1212], ["Ge", "4i", 0.0951, 0, 0.6496]], "relaxed_in": "r²SCAN", "before_relaxation": {"source": "a calculated one from the Alexandria database", "space_group": "C2/m", "cell": {"a": 10.823, "b": 4.254, "c": 7.014, "beta": 102.01}, "sites": [["La", "4i", 0.3812, 0, 0.6804], ["Al", "2a", 0, 0, 0], ["Al", "4i", 0.303, 0, 0.1235], ["Ge", "4i", 0.0956, 0, 0.6488]]}}, "notes_on_the_results": {"notes": ["No moments survive from a start with parallel spins."]}, "run_times": {"relaxation_and_ground_state": ["The learned potential PET-MAD, first guess at the structure, which DFT may not use (7 atoms): 12 s on 4 vCPUs (AMD EPYC).", "r²SCAN single point, 3 runs (7 atoms): from 11 s (200 k-points, light settings) to 20 s (200 k-points, spin-polarised, light settings) on 4 vCPUs (Intel Xeon), summing to 47 s.", "r²SCAN single point (7 atoms, 576 k-points): 8 s on 16 vCPUs (AMD EPYC).", "r²SCAN relaxation, 2 runs (7 atoms): 7 s (288 k-points, 7 steps) and 21 s (576 k-points, 4 steps) on 16 vCPUs.", "r²SCAN single point with band energies (7 atoms, 300 k-points, bands at 429 k-points): 9 s on 16 vCPUs (Intel Xeon).", "Together these used 16 vCPU-minutes."]}}